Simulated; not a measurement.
{"formula": "AlSb", "space_group": "P6_3mc", "property": "point defect", "of": {"defect": "Mg on Al's site"}, "method": {"name": "HSE06 supercell at one k-point, with the atoms held where r²SCAN+rVV10 left them after a search in PBEsol, and corrected for its size", "program": "VASP 6.6.1, with our DFT code for the band gap and the permittivities, and pydefect 0.10.1 for the correction"}, "notes": ["Charges from +1 to −1 were calculated, in a supercell of 48 atoms whose images lie 11.2 Å apart. There, at one mean-value k-point, away from Γ, VASP relaxed eight defect structures with PBEsol, and then, with r²SCAN+rVV10, the best at each charge that the defect held. A relaxation stops, often at its first step in the second functional, once it is predicted to gain under 4 meV more in the first or 8 meV in the second, and that gain is counted. One that runs out of steps may have up to 50 meV left. The size correction (after Kumagai and Oba) uses a static permittivity of 11.1 to 11.7 by axis.", "Only the nearest neighbours are listed, so longer bonds may be left out.", "A shallow level's depth isn't the hybrid's own, since the model takes its mass and permittivity from the study in r²SCAN.", "The remaining notes are on the crystal's structure and ground state.", "The gap in r²SCAN+rVV10 is typically 20 to 30% too narrow, by our tests.", "With spin–orbit coupling a gap in r²SCAN+rVV10 is usually too narrow, so it needn't be nearer the real one than the gap without."], "caution": "Some of these results are doubtful; see the notes after them.", "values": {"host_band_gap_eV": 1.64, "stable_charges": [0, -1], "transition_levels": [{"charges": "0/-1", "above_valence_band_eV": 0.05, "below_conduction_band_eV": 1.59, "kind": "shallow acceptor"}]}, "structure": {"cell": {"a": 4.339, "c": 7.156}, "sites": [["Al", "2b", "1/3", "2/3", 0], ["Sb", "2b", "1/3", "2/3", 0.3736]], "relaxed_in": "r²SCAN+rVV10", "starting_structure": "a calculated one from the Materials Project"}, "ground_state": {"method": "r²SCAN+rVV10", "program": "our DFT code", "energy_above_hull_meV_per_atom": 7, "magnetic_order": "none"}, "notes_on_the_results": {"notes": ["VASP then ran HSE06 on two of the defect's structures and on the perfect cell, with the atoms held. Those are the states that were stable in r²SCAN or might become so, and the hybrid hasn't tested any other charge. The valence-band top is the perfect cell's highest level, moved by r²SCAN's step from its k-point to the true top, and the gap of 1.6 eV is HSE06's by our DFT code. These values leave out spin–orbit coupling, which narrows the ground state's gap by 0.22 eV.", "As the Fermi level rises through the gap, the defect's charge goes from 0 to −1. (0/−1) is shallow: no deeper state of its hole was found, and a hydrogen-like model with a calculated band mass of 0.5 free-electron masses binds it by roughly 0.054 eV. No positive state was found to be stable in the gap.", "Counting from the valence-band top, the study from r²SCAN+rVV10's energies, in the same gap, has (0/−1) shallow, about 0.054 eV from the valence-band top by a hydrogen-like model.", "At a charge of −1, it has 4 Sb at 2.75 Å, where Al had 4 Sb at 2.67 Å.", "In HSE06 some of the charge is in a band at a charge of 0, so that state is left out.", "These further numbers aren't settled. A state at a charge of 0 isn't counted, since some of the charge is in a band. If it is counted, then by HSE06's own states, at 0 and −1, (0/−1) lies 0.01 eV above the valence-band top. The energy of so spread a hole depends on the cell. At its one k-point, the perfect crystal's highest filled level lies 0.31 eV below the valence-band top, and the hole gains up to 0.09 eV by exchange with itself.", "The remaining notes are on the crystal's structure and ground state.", "The crystal lies 7 meV per atom above another structure of this formula, a measured one (COD 9008832) in space group F-43m."], "on_the_method": {"known_error": "Only two deep acceptors' levels were checked, which were 0.06 and 0.13 eV deeper than measured."}}, "run_times": {"this_property": ["Our DFT code, r²SCAN single point, 2 runs (4 atoms): 5 s (108 k-points) and 6 s (486 k-points) on 4 vCPUs (AMD EPYC).", "Our DFT code, r²SCAN single point with band energies, 3 runs (4 atoms): from 5 s (108 k-points, bands at 23 k-points) to 9 s (196 k-points, bands at 4 k-points) on 4 vCPUs, summing to 22 s.", "Our DFT code, HSE06 single point with band energies (4 atoms, 144 k-points, bands at 1 k-point): 10 s on 16 vCPUs (AMD EPYC).", "Our DFT code, r²SCAN DFPT Γ-point phonons, permittivity and Born charges with their ground state (4 atoms, 245 k-points, 600-point k-mesh for the density and further k-points of its own for the field's response): 1.9 min on 4 vCPUs (Intel Xeon).", "pydefect, finite-size charge corrections, 8 runs: 2 to 3 s each on 4 vCPUs, summing to 20 s.", "Its runs, timed or not, include those on the perfect crystal, and the semilocal search for the defect's structures."]}}